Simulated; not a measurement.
{"formula": "LiEu2RhN2", "space_group": "Pmmm", "property": "magnetic ground state among collinear orders", "method": {"name": "r²SCAN", "program": "dft", "known_error": "On compounds whose moments are Eu's in our tests, it told rightly whether a magnet has a net moment or is an antiferromagnet in 40 of 65, gave a net moment to 25 of the 51 antiferromagnets, and gave moments to all 6 that have no magnetic order. Its competing phases and elements may have used any of our builds. Put on one zero, their energies agreed within 0.13 meV per atom in nine of ten, but about one magnetic run in fifty ended in another state."}, "notes": ["The moments are spins alone, and a site's is that within a sphere whose radius is about 0.4 of its atom's shortest bond.", "A label such as N1 counts that element's sites, in the structure's order.", "The polarisation is averaged over about 0.1 eV.", "Eu's filled 4f levels lie too high, and can add states of one spin at the Fermi level, so the polarisation may be far too large.", "r²SCAN puts Eu's filled 4f levels too high, which narrows the gap of a compound of divalent Eu or closes it, and its volume can be 5% too small. It also binds trivalent Eu too weakly, by about 0.6 eV for each Eu atom beyond its usual error, in our test against measurement.", "r²SCAN can choose the wrong magnetic order in a metal."], "caution": "Some of these results are doubtful; see the notes after them.", "values": {"magnetic_order": "ferromagnetic", "kind_of_order_is_decided_in_this_method": true, "net_moment_μB_per_formula_unit": 13.53, "magnetisation_T": 1.54, "site_moments_μB": {"Eu": 6.52, "Rh": -0.05, "N1": -0.05, "N2": -0.17}, "spin_polarisation_at_fermi_level_percent": 84, "list_of_orders": [{"order": "parallel spins", "energy_meV_per_magnetic_atom": 0}, {"order": "spins opposed in none of the Eu–Eu pairs at 3.44 Å, all at 3.46 Å, none at 3.74 Å, none at 5.08 Å and all of the bridged Eu–Eu pairs at 5.26 Å", "energy_meV_per_magnetic_atom": 15.5}, {"order": "spins opposed in none of the Eu–Eu pairs at 3.44 Å, all at 3.46 Å, all at 3.74 Å, all at 5.08 Å and all of the bridged Eu–Eu pairs at 5.26 Å", "energy_meV_per_magnetic_atom": 15.9}]}, "structure": {"cell": {"a": 3.734, "b": 3.96, "c": 6.908}, "sites": [["Li", "1a", 0, 0, 0], ["Eu", "2t", 0.5, 0.5, 0.2486], ["Rh", "1c", 0, 0, 0.5], ["N", "1d", 0.5, 0, 0.5], ["N", "1e", 0, 0.5, 0]], "relaxed_in": "r²SCAN", "starting_structure": "a calculated one, made by putting other elements into a structure from the Materials Project or the Crystallography Open Database and relaxing it with the learned potential PET-OMat"}, "ground_state": {"method": "r²SCAN", "program": "dft", "energy_above_hull_meV_per_atom": 0}, "notes_on_the_results": {"notes": ["By their coarse meshes of k-points, the list's energies can be several meV off.", "The pairs that N bridges at over 140° are Eu–N–Eu at 5.07 Å (180°) and 5.27 Å (180°).", "This is the lowest state found from 16 collinear starts. The list's distances and energies, per Eu, are from rougher runs with fewer k-points, on the structure relaxed from parallel spins. With the two compared states relaxed and with the full k-points, the best other state of short period (spins opposed in none of the Eu–Eu pairs at 3.44 Å, none at 3.46 Å, all at 3.74 Å, all at 5.08 Å and none of bridged Eu–Eu at 5.26 Å) lies 18.6 meV per Eu higher. An order that turns over less often, as with two layers up and two down, or unevenly, as with one spin in four, lies closer to parallel spins, at +15.5 meV per Eu in the rougher runs, but isn't counted as the best other state. At least one more order whose period is longer than the shortest in its direction lies closer too, and isn't counted either. The list leaves out further states, from +17.2 up."]}}